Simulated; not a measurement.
{"formula": "LuRhSn", "space_group": "P-62m", "property": "Bader charges", "method": {"name": "r²SCAN, with Bader's analysis of the density", "program": "our DFT code", "known_error": "In our tests on over 100 crystals, our DFT code's and VASP's mean charges of an element differed by 0.01 e in the median, and by about 0.3 e at most, in perchlorates, where our DFT code's match a calculation with all the electrons."}, "notes": ["Sites are numbered by element in the order of the structure's list, and are given only where an element's atoms differ by 0.05 e or more.", "A Bader charge is not an oxidation state: in a salt it's usually smaller, and in an alloy it also counts how the atoms share the space.", "Our own script averages the atoms' charges, and gives any maximum of the density on a bond between two like atoms of a non-metal or metalloid to those atoms.", "Electrons between the atoms, as in an electride, count as an atom's unless the density has a maximum there.", "The values leave out spin–orbit coupling."], "caution": "The crystal's structure or ground state is in some doubt; see the notes after the results.", "values": {"mean_charges_e": {"Lu": 1.63, "Rh": -1.42, "Sn": -0.21}, "charges_of_unlike_sites_e": {"Rh1": -1.2, "Rh2": -1.53}, "mean_basin_volumes_Å3": {"Lu": 14.6, "Rh": 23.0, "Sn": 22.5}}, "structure": {"cell": {"a": 7.554, "c": 3.645}, "sites": [["Lu", "3f", 0.4005, 0, 0], ["Rh", "1a", 0, 0, 0], ["Rh", "2d", "1/3", "2/3", 0.5], ["Sn", "3g", 0.7321, 0, 0.5]], "relaxed_in": "r²SCAN", "starting_structure": "a calculated one from the Materials Project"}, "ground_state": {"method": "r²SCAN", "program": "our DFT code", "energy_above_hull_meV_per_atom": 0, "magnetic_order": "none"}, "notes_on_the_results": {"notes": ["The remaining notes are on the crystal's structure and ground state.", "Learned potentials relaxed some other structures of this formula and put them higher, and DFT didn't calculate them, so one may still be lower."]}, "run_times": {"this_property": ["Our DFT code, r²SCAN single point with Bader charges (9 atoms, 637 k-points): 57 s on 4 vCPUs (AMD EPYC)."]}}